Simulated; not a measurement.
{"property": "binding energies and charge levels of a defect pair", "host": "rock-salt MgO", "formula": "MgO", "space_group": "Fm-3m", "defect": "Na on a site of Mg next to a vacancy of O", "symbol": "Na_Mg–v_O", "method": "The defects' values and the gaps are calculated by DFT, and not measured. The main ones are the hybrid HSE06's, with PBE0's and r²SCAN's beside them where those were obtained. The program is the DFT code (and for some runs version 0.2.0), a plane-wave PAW code, at 420 eV, with one mean-value k-point in each supercell. In every functional the cell is held at r²SCAN's lattice, and the host's sites and the distances between them are r²SCAN's. At each charge r²SCAN relaxed many starts in the small cell (sites, bonds made or broken, spins and random moves), and the best of those in the main cell. HSE06 then relaxed the best few at the charges that might be stable, with further starts where a carrier might settle on one atom. PBE0, whose gap is wider, relaxed HSE06's lowest states again. Charged cells have Kumagai and Oba's correction (Phys. Rev. B 89, 195205), by our own code, with the static permittivity. Band edges are the perfect crystal's in the same functional, a hybrid's from a coarse mesh plus r²SCAN's change to a fine one, and they aren't shifted to the measured gap. As a check of the size, r²SCAN's lowest structures were relaxed again in the large cell. There is no spin–orbit coupling, dispersion term or vibrational energy. Each run's spin is collinear and fixed. Open shells with no net spin were tried only on dangling bonds in a covalent crystal, or where some moments had turned over by themselves. Holes on separate anions were mostly tried only with parallel spins, so their net spin is undecided.", "known_error": "Against 60 measured levels of pairs, most of them in Si and none a deep one in an oxide, this method's HSE06 missed by 0.09 eV on average and by at most 0.42, so close levels or spins may be in the wrong order, and 14 of the 60 came out metastable or at or beyond a band's edge. Against 18 measured binding energies HSE06 missed by 0.21 eV on average and by at most 0.74, nearly always binding too strongly. Other functionals' values weren't checked against measurements. Levels in wide-gap oxides and nitrides are probably less sure, since they move with the share of exact exchange. The large cell moved about 95% of r²SCAN's levels and bindings by 0.09 eV or less, though it tends to move a layered host's further. Searching 61 defects again, with three times the random moves, found a lower state in HSE06 for 5 of them, by 0.2 to 0.5 eV, and at 7 of 183 stable charges.", "definitions": "The two parts are nearest neighbours of their kinds of site, and an interstitial lies beside its partner or on an atom beside it. A binding energy is the separate parts' energy less the pair's, so it's positive where they attract. At a fixed charge the parts share it in the cheapest way that their counted states allow, which may leave a hole (h⁺) or an electron (e⁻) to the crystal. At a given Fermi level each has its own stable charge, and electrons come and go at that level. A neutral defect is the lowest of its neutral state and its charged ones with their carriers given to the crystal, at the band's edge or self-trapped. Each charge has the lowest sites, shape and spin that were found for it, so a level may join states on unlike sites. Levels are thermodynamic. Stable charges, structures and unlabelled values are HSE06's. A level at or just beyond an edge is of a localised state, and may lie inside the real gap, above all where HSE06's is too narrow. Another functional's values are for the same charges, from its own valence band, and may lie outside its own gap. They're left out where no such state was obtained in it, or its lowest isn't counted. A state isn't counted if a carrier has over 30% of its weight spread on the far half of the atoms, so shallow, hydrogen-like levels are missing, and such a donor or acceptor shows as charged across the gap. Nor is one in which the host breaks down at an extreme charge, by joining its anions with more holes than the parts bring or by further atoms leaving their sites, though most that have a milder charge's shape do count, as do most pairs with v_O at +2. Such states weren't searched in full. A state's energy is its cell's less the perfect cell's, with its electrons exchanged at the valence band's top and no reservoir for its atoms. Its nearest atoms are in Å from its middle. An atom's moment is the spin in its share of the cell, which can be a neighbour's dangling bond's. A small v is a vacancy.", "notes_with_values_in_HSE06_unless_they_name_another_method": [], "band_gap_eV": {"HSE06": 6.54, "PBE0": 7.28, "r2SCAN": 5.68}, "binding_energies": {"at_fixed_charge": [{"reaction": "Na_Mg(-1) + v_O(+2) → Na_Mg–v_O(+1)", "binding_eV": {"HSE06": 1.31, "PBE0": 1.31, "r2SCAN": 1.31, "r2SCAN_in_the_large_cell": 1.26}}, {"reaction": "Na_Mg(-1) + v_O(+1) → Na_Mg–v_O(0)", "binding_eV": {"HSE06": 0.73, "PBE0": 0.73, "r2SCAN": 0.73, "r2SCAN_in_the_large_cell": 0.71}}, {"reaction": "Na_Mg(-1) + v_O(0) → Na_Mg–v_O(-1)", "binding_eV": {"HSE06": 0.07, "PBE0": 0.07, "r2SCAN": 0.06, "r2SCAN_in_the_large_cell": 0.07}}], "by_fermi_level_in_HSE06": [{"fermi_level": "the valence band's top", "reaction": "Na_Mg(0) + v_O(+2) + e⁻ → Na_Mg–v_O(+1)", "binding_eV": {"HSE06": 1.02}}, {"fermi_level": "mid-gap", "reaction": "Na_Mg(-1) + v_O(+1) → Na_Mg–v_O(0)", "binding_eV": {"HSE06": 0.73}}, {"fermi_level": "the conduction band's bottom", "reaction": "Na_Mg(-1) + v_O(0) → Na_Mg–v_O(-1)", "binding_eV": {"HSE06": 0.07}}], "between_neutral_defects_in_HSE06": {"binding_eV": {"HSE06": 4.23}, "with_their_carriers_in_the_crystal": []}, "further_apart_in_r2SCAN": {"charge": 1, "about": "Some pairings beyond nearest neighbours, on the nearest pair's kinds of site, each relaxed once at its spin, with no search. A negative energy means that it's bound more strongly.", "pairings": [{"sites_apart_Å": 3.64, "energy_above_the_nearest_pair_eV": {"r2SCAN": 0.6}}, {"sites_apart_Å": 4.7, "energy_above_the_nearest_pair_eV": {"r2SCAN": 0.47}}]}}, "stable_charges_in_HSE06": [1, 0, -1], "charge_transition_levels": [{"transition": "(+1/0)", "above_valence_band_eV": {"HSE06": 3.14, "PBE0": 3.51, "r2SCAN": 2.34, "r2SCAN_in_the_large_cell": 2.34}, "below_conduction_band_in_HSE06_eV": 3.4}, {"transition": "(0/-1)", "above_valence_band_eV": {"HSE06": 4.44, "PBE0": 4.81, "r2SCAN": 3.75, "r2SCAN_in_the_large_cell": 3.74}, "below_conduction_band_in_HSE06_eV": 2.1}], "parts_alone": {"Na_Mg": {"stable_charges_in_HSE06": [0, -1], "charge_transition_levels": [{"transition": "(0/-1)", "above_valence_band_eV": {"HSE06": 0.28, "PBE0": 0.64}, "below_conduction_band_in_HSE06_eV": 6.26}]}, "v_O": {"stable_charges_in_HSE06": [2, 1, 0], "charge_transition_levels": [{"transition": "(+2/+1)", "above_valence_band_eV": {"HSE06": 2.56, "PBE0": 2.93, "r2SCAN": 1.76, "r2SCAN_in_the_large_cell": 1.79}, "below_conduction_band_in_HSE06_eV": 3.98}, {"transition": "(+1/0)", "above_valence_band_eV": {"HSE06": 3.78, "PBE0": 4.15, "r2SCAN": 3.08, "r2SCAN_in_the_large_cell": 3.1}, "below_conduction_band_in_HSE06_eV": 2.76}]}}, "states": [{"method": "HSE06", "charge": 2, "stable_for_fermi_levels_eV": null, "net_spin_μB": 1, "structure": "One Na lies on a 6-fold site of Mg, with 5 O at 2.19 to 2.21 Å. A 6-fold site of O is empty, 2.05 Å from the Na. Its largest moments, in μB, are 0.65 on O.", "energy_eV": {"HSE06": 1007.862}, "of_which_Kumagai_Oba_correction_eV": 0.543}, {"method": "HSE06", "charge": 1, "stable_for_fermi_levels_eV": [0.0, 3.14], "net_spin_μB": 0, "structure": "One Na lies on a 6-fold site of Mg, with 5 O at 2.17 to 2.21 Å. A 6-fold site of O is empty, 2.14 Å from the Na.", "energy_eV": {"HSE06": 1007.481}, "of_which_Kumagai_Oba_correction_eV": 0.112, "nearest_atoms": ["Na -1.07 0.00 0.00", "O -3.24 0.00 0.00", "O -0.98 0.00 2.20", "O -0.98 0.00 -2.20", "O -0.99 -2.20 0.00", "O -0.99 2.21 0.00", "Mg 3.36 0.00 0.00", "Mg 1.04 0.00 -2.32", "Mg 1.04 0.00 2.32", "Mg 1.05 -2.32 0.00", "Mg 1.04 2.33 0.00", "O 3.11 0.00 -2.05", "O 3.11 0.00 2.05", "O 3.11 -2.05 0.00", "O 3.11 2.05 0.00", "O 1.07 2.05 -2.05", "O 1.07 -2.05 -2.05", "O 1.07 -2.05 2.05", "O 1.07 2.06 2.05", "Mg -3.12 0.00 2.08", "Mg -3.12 -2.08 0.00", "Mg -3.12 0.00 -2.09", "Mg -3.13 2.09 0.00"]}, {"method": "HSE06", "charge": 0, "stable_for_fermi_levels_eV": [3.14, 4.44], "net_spin_μB": 1, "structure": "One Na lies on a 6-fold site of Mg, with 5 O at 2.21 to 2.22 Å. A 6-fold site of O is empty, 2.09 Å from the Na. Its largest moments, in μB, are 0.15 on Mg, 0.12 on Mg, 0.12 on Mg, 0.12 on Mg, 0.12 on Mg and 0.11 on Na.", "energy_eV": {"HSE06": 1010.619}, "of_which_Kumagai_Oba_correction_eV": 0, "nearest_atoms": ["Na -1.04 0.00 0.00", "Mg 3.22 0.00 0.00", "O -1.03 0.00 2.21", "O -1.03 -2.21 0.00", "O -1.03 0.00 -2.21", "O -3.26 0.00 0.00", "O -1.03 2.22 0.00", "Mg 1.02 0.00 -2.22", "Mg 1.02 0.00 2.22", "Mg 1.03 -2.22 0.00", "Mg 1.02 2.23 0.00"]}, {"method": "HSE06", "charge": -1, "stable_for_fermi_levels_eV": [4.44, 6.54], "net_spin_μB": 0, "structure": "One Na lies on a 6-fold site of Mg, with 5 O at 2.22 to 2.24 Å. A 6-fold site of O is empty, 2.07 Å from the Na.", "energy_eV": {"HSE06": 1015.057}, "of_which_Kumagai_Oba_correction_eV": 0.253, "nearest_atoms": ["Na -1.04 0.00 0.00", "Mg 3.11 0.00 0.00", "Mg 1.02 0.00 -2.12", "Mg 1.02 -2.12 0.00", "Mg 1.02 2.12 0.00", "Mg 1.02 0.00 2.12", "O -1.07 0.00 2.22", "O -1.07 -2.22 0.00", "O -1.06 0.00 -2.22", "O -1.07 2.22 0.00", "O -3.27 0.00 0.00"]}], "search": {"charges_tried": [-3, -2, -1, 0, 1, 2], "r2SCAN_relaxations_in_the_small_cell": 182, "r2SCAN_relaxations_in_the_main_cell": 6, "HSE06_relaxations": 7}, "host_crystal": {"lattice": "relaxed in r²SCAN", "primitive_cell_Å": ["2.1022 -2.1022 0.0000", "-2.1022 0.0000 -2.1022", "2.1022 2.1022 0.0000"], "atoms_Å": ["Mg 0.0000 0.0000 0.0000", "O 2.1022 0.0000 0.0000"], "static_permittivity_in_r2SCAN_xx_yy_zz": [9.8, 9.8, 9.8], "supercells": {"small": {"atoms": 78, "nearest_image_Å": 9.9}, "main": {"atoms": 160, "nearest_image_Å": 12.6, "matrix": [[1, 4, 5], [-1, -2, 3], [3, -2, -1]], "k_point": [0.23, -0.23, -0.25]}, "large": {"atoms": 350, "nearest_image_Å": 16}}}, "run_times": ["search of many r²SCAN relaxations, four at a time, in the small cell, 10 runs (77 to 78 atoms): 276 to 758 s each on 16 vCPUs (AMD EPYC).", "r²SCAN relaxation, in the main cell, 9 runs: 43 to 129 s each on 8 vCPUs (AMD EPYC).", "HSE06 band edges, in the primitive cell (2 atoms): 10 s on 32 vCPUs (AMD EPYC).", "r²SCAN band edges, in the primitive cell, 2 runs (2 atoms): 6 to 21 s each on 32 vCPUs (AMD EPYC).", "HSE06 relaxation, in the main cell, 8 runs: 5 to 32 s each on one H100.", "r²SCAN relaxation, in the large cell, 4 runs: 5 to 8 s each on one H100.", "PBE0 relaxation, in the main cell, 4 runs: 5 to 8 s each on one H100.", "PBE0 band edges, in the primitive cell (2 atoms): 7 s on 32 vCPUs (AMD EPYC)."]}